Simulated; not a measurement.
{"formula": "Rb2NiO2", "space_group": "I4/mmm", "property": "band gap and magnetic moments under pressure", "method": {"name": "r²SCAN+U (U = 2.4 eV on Ni), from cells of slightly less and more volume with the shape and atoms relaxed, at 0 K", "program": "dft", "known_error": "In our tests of r²SCAN on nine mostly stiff crystals without moments, the gap's dE/d ln V was on average 1.0 eV from the measured one and its dE/dP 7 meV per GPa, though a soft crystal's error per GPa can be many times that, and those tests say nothing of a magnet's slopes."}, "notes": ["The remaining notes are on the crystal's structure and ground state.", "In our tests on oxides, the gap in r²SCAN with a U missed measured ones by 0.5 eV on average, and was about as often too wide as too narrow.", "r²SCAN+U can choose the wrong magnetic order, or give one to a crystal that really has none."], "caution": "Some of these results are doubtful; see the notes after them.", "values": {"gap_slope_with_pressure_meV_per_GPa": -30.2, "gap_slope_with_log_volume_eV": 0.88, "least_direct_gap_slope_with_log_volume_eV": 0.48, "log_moment_slope_with_log_volume": 0.06, "hydrostatic_bulk_modulus_GPa": 29.0}, "structure": {"cell": {"a": 4.142, "c": 13.169}, "sites": [["Rb", "4e", 0, 0, 0.3458], ["Ni", "2a", 0, 0, 0], ["O", "4e", 0, 0, 0.1287]], "relaxed_in": "r²SCAN+U (U = 2.4 eV on Ni)", "starting_structure": "a measured one from the Crystallography Open Database"}, "ground_state": {"method": "r²SCAN+U", "program": "dft", "energy_above_hull_meV_per_atom": 0, "band_gap_eV": 2.68, "magnetic_order": "antiferromagnetic"}, "notes_on_the_results": {"notes": ["With 2% less and more volume (steps of 0.02 in ln V), and the shape and atoms relaxed, in the same magnetic order, the pressure changes by +0.61 and −0.55 GPa, which is a bulk modulus of 29.0 GPa. Each 1% of volume changes a by 0.42% and c by 0.16%.", "The r²SCAN+U gap changes by −18 meV when squeezed and by +17 meV when stretched, so dE/d ln V is 0.88 eV and dE/dP is −30.2 meV per GPa.", "The least direct gap changes by −10 meV when squeezed and by +9 meV when stretched, so its dE/d ln V is 0.48 eV and its dE/dP is −16.7 meV per GPa.", "The integral of the spin density's size, which is 0.46 μB per atom, changes by −0.11% when squeezed and by +0.11% when stretched, so d ln m/d ln V is 0.06.", "A slope of under 1 eV in the volume is within the method's error, so even its sign is unsure.", "The remaining notes are on the crystal's structure and ground state.", "Learned potentials relaxed some other structures of this formula and put them higher, and DFT didn't calculate them, so one may still be lower.", "The lowest calculated mixture of competing phases rests on the fitted energy of Ni, with which that metal's compounds are usually off by 0.1 eV for each of its atoms, and seldom by over 0.3. Alloys and other metal-rich compounds of Ni are left out in r²SCAN+U, and one of them might lower the mixture."]}, "run_times": {"this_property": ["r²SCAN+U relaxation in a fixed cell, 6 runs (10 atoms, 200 k-points, spin-polarised): from 12 s to 18 s (both of those: 2 steps) on 16 vCPUs (AMD EPYC), summing to 93 s.", "r²SCAN+U single point with band energies, 3 runs (10 atoms, 200 k-points, bands at 36 k-points, spin-polarised): 10 to 11 s each on 16 vCPUs (AMD EPYC), summing to 32 s.", "Together these used 33 vCPU-minutes."]}}